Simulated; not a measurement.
{"formula": "Sr4SeS3", "space_group": "C2/m", "property": "point defect", "of": {"defect": "F on S's site", "site": ["S", "4i", 0.2514, 0, 0.7491]}, "method": {"name": "HSE06 supercell at one k-point, with the atoms held where r²SCAN+rVV10 left them after a search in PBEsol, and corrected for its size", "program": "VASP 6.6.1, with our DFT code for the band gap and the permittivities, and pydefect 0.10.1 for the correction"}, "notes": ["Only the nearest neighbours are listed, so longer bonds may be left out.", "The remaining notes are on the crystal's structure and ground state.", "The gap in r²SCAN+rVV10 is typically 20 to 30% too narrow, by our tests."], "caution": "Some of these results are doubtful; see the notes after them.", "values": {"host_band_gap_eV": 3.27, "stable_charges": [1, 0], "transition_levels": [{"charges": "+1/0", "above_valence_band_eV": 3.22, "below_conduction_band_eV": 0.05, "kind": "shallow donor"}]}, "structure": {"cell": {"a": 14.241, "b": 4.293, "c": 7.44, "beta": 100.04}, "sites": [["Sr", "4i", 0.1255, 0, 0.3804], ["Sr", "4i", 0.3714, 0, 0.129], ["Se", "2a", 0, 0, 0], ["S", "2d", 0, 0.5, 0.5], ["S", "4i", 0.2514, 0, 0.7491]], "relaxed_in": "r²SCAN+rVV10", "starting_structure": "a calculated one from the Materials Project"}, "ground_state": {"method": "r²SCAN+rVV10", "program": "our DFT code", "energy_above_hull_meV_per_atom": 5, "magnetic_order": "none"}, "notes_on_the_results": {"notes": ["Charges from +1 to −1 were calculated, in a supercell of 48 atoms whose images lie 11.4 Å apart. There, at one mean-value k-point, away from Γ, VASP relaxed twelve defect structures with PBEsol, and then, with r²SCAN+rVV10, the best at each charge that the defect held. A relaxation stops, often at its first step in the second functional, once it is predicted to gain under 4 meV more in the first or 8 meV in the second, and that gain is counted. One that runs out of steps may have up to 50 meV left. The size correction (after Kumagai and Oba) uses a static permittivity of 10.3. Of two sites it is on the one that is lowest at a charge of +1, by 0.12 eV in PBEsol. Its other charges were started only there, and on another site its levels may differ.", "VASP then ran HSE06 on three of the defect's structures and on the perfect cell, with the atoms held. Those are the states that were stable in r²SCAN or might become so, and the hybrid hasn't tested any other charge. The valence-band top is the perfect cell's highest level, moved by r²SCAN's step from its k-point to the true top, and the gap of 3.3 eV is HSE06's by our DFT code.", "As the Fermi level rises through the gap, the defect's charge goes from +1 to 0. (+1/0) is shallow: no deeper state of its electron was found, and a hydrogen-like model with a calculated band mass of 0.41 free-electron masses binds it by roughly 0.052 eV. No negative state was found to be stable in the gap (though the crossing (+1/−1) lies only 0.18 eV inside the conduction band).", "Counting from the valence-band top, the study from r²SCAN+rVV10's energies, in the same gap, has (+1/0) at 3.14 eV.", "At a charge of +1, it has 3 Sr at 2.57 to 2.64 Å, where S had 6 Sr at 3.00 to 3.04 Å (of which 3 Sr are now 3.56 to 3.63 Å away), and lies 0.7 Å off the site.", "At a charge of −1 the extra electrons spread widely from each of the search's usual starting structures that settled in PBEsol, whose conduction band lies too low. So four distorted starting structures were relaxed again at a k-point where that band lies 0.33 eV higher. The lowest structure that kept those electrons localised was relaxed in r²SCAN+rVV10 at the usual k-point, and kept them there too.", "A shallow level's depth isn't the hybrid's own, since the model takes its mass and permittivity from the study in r²SCAN. HSE06 often makes so wide a gap too narrow, by a few tenths of an eV or, in the widest, by over 2 eV, so levels may lie further from one edge or both than is given, and one just inside the true gap may be missed."], "on_the_method": {"known_error": "Twenty donors' levels were 0.13 eV from measured ones on average, but the eight deeper than 0.1 eV were 0.3 off and the worst 1.2."}}, "run_times": {"this_property": ["Our DFT code, r²SCAN single point, 2 runs (8 atoms): 8 s (48 k-points) and 12 s (200 k-points) on 4 vCPUs (AMD EPYC).", "Our DFT code, r²SCAN single point with band energies, 3 runs (8 atoms, 48 k-points): from 8 s (bands at 15 k-points) to 19 s (bands at 97 k-points) on 4 vCPUs (AMD EPYC), summing to 37 s.", "Our DFT code, HSE06 single point (8 atoms, 48 k-points): 23 s on 16 vCPUs (AMD EPYC).", "Our DFT code, r²SCAN single point with band energies (8 atoms, 80 k-points, bands at 4 k-points): 8 s on 4 vCPUs (AMD EPYC 9R45).", "Our DFT code, r²SCAN DFPT Γ-point phonons, permittivity and Born charges with their ground state (8 atoms, 48 k-points, further k-points of its own for the field's response): 2.2 min on 4 vCPUs (Intel Xeon Platinum 8488C).", "pydefect, finite-size charge corrections, 14 runs: 1 to 2 s each on 4 vCPUs, summing to 27 s.", "Its runs, timed or not, include those on the perfect crystal, and the semilocal search for the defect's structures."]}}